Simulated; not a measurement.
{"property": "core-level binding energies and their shifts (XPS)", "molecule": "CHF3", "molecule_name": "trifluoromethane", "structure_from": "One conformer of a single free molecule, which r²SCAN+rVV10 in our DFT code relaxed from the learned potential OrbMol's. Some such vapours are largely dimers, and some of these compounds may never have been made.", "series": ["Core levels of the fluoromethanes, as free molecules, changing the number of F", "Core levels of compounds of C, as free molecules, changing the ligands"], "definition": "A binding energy is the energy that takes one electron out of that atom's core shell, with the other electrons relaxed and the nuclei held, as in the main line of an X-ray photoelectron spectrum (XPS). It counts from the vacuum level. A shift is this line less the other, so that a positive one is a higher binding energy. Its initial-state part is the change in the depth of the shell's Kohn–Sham level without a hole, and its final-state part is the rest, which is negative where the hole is better screened. Satellites, multiplets and vibrations are left out.", "method": "Plane-wave PAW DFT in VASP 6.6.1, in r²SCAN, HSE06, RPBE and PBEsol, all on that one structure, with a cutoff of 450 eV, real-space projectors, Gaussian smearing of 0.05 eV and a cube 13 Å wide, with the Coulomb kernel cut off. The PAW files are C, H and F. Each energy is the difference of two self-consistent total energies, with and without the hole (ΔSCF). The hole is spherical and has no spin, and the rest of the core is frozen. The runs have no spin. The electron leaves the molecule. With a hole the bands' fillings are held, with few or no empty bands, so VASP's warnings of too few bands and of their order are expected. The energy is minimised until a step gains under 3 meV, or for at most 40 steps (twice, if those still gain over 30), in PBEsol from the ground state's orbitals, and then in each other functional from the last one's. That aims at the state which grows out of the ground state, though where the hole pulls an empty level down, electrons can drift into it. Charges are Bader's, from critic2, and count the hole's own. They're only a rough guide to a shift, since a hole makes its atom's basin swell, and the border between two atoms of one element moves easily.", "scale": "The calculation gives only differences, so each functional is made to match one measured line of each element, which no shift depends on: C 1s at 290.84 eV in CH4 gas (as given by Wang and Chong, 2025); F 1s at 694.31 eV in HF gas (as given by Beach, 1985).", "known_errors": "Our lab check was on free molecules. r²SCAN missed 90 measured shifts between two gases or two atoms of one by 0.14 eV on average, or 7% of their mean size (HSE06 by 0.16 eV, RPBE by 0.21 eV and PBEsol by 0.17 eV), and by 0.8 at most, and had the right sign in 86 of the 86 of 0.2 eV or more. That met our own marks. On the molecules by which we chose the PAW files, r²SCAN's shifts differed on average from those of all-electron PySCF, whose whole core relaxes, by 0.05 eV for C (1%; 10 molecules; 0.03 eV in the final-state part alone) and 0.03 eV for F (3%; 8 molecules; 0.01 eV in the final-state part alone). A line also depends on its structure: bonds 0.02 Å shorter moved one molecule's Hf 4f by 0.22 eV.", "second_code": "PySCF repeated the shifts on the same structures, also with a spherical hole that has no spin, but always in the line's own shell, and with the whole core relaxed. Its r²SCAN has all electrons, scalar relativity (X2C), and Dyall's triple-zeta basis, with its core functions on the hole's atom. That missed 84 of our check's measured shifts by 0.14 eV on average, or 7%, where VASP's r²SCAN missed them by 0.13. Its CCSD(T) correlates the valence of a Hartree–Fock state, in which our own script holds the hole as a fixed potential. It has no relativity, and def2-TZVP, which is uncontracted on the hole's atom. That missed 59 of our check's measured shifts by 0.07 eV on average, or 3%, where VASP's r²SCAN missed them by 0.10.", "lines": [{"line": "C 1s", "atom": "C1", "which_is": "C bonded to H and 3 F", "atoms_like_it_with_itself": 1, "bond_lengths_ang": {"H": [1.09], "F": [1.34, 1.34, 1.34]}, "binding_energy_eV": {"r²SCAN": 299.07, "HSE06": 299.25, "RPBE": 298.72, "PBEsol": 298.85}, "shifts": [{"from": "free CH4's C bonded to 4 H", "eV": {"r²SCAN": 8.23, "HSE06": 8.41, "RPBE": 7.88, "PBEsol": 8.01}, "initial-state_part_in_r²SCAN_eV": 7.63, "final-state_part_in_r²SCAN_eV": 0.6}], "that_shift_in_PySCF": {"eV": {"r²SCAN": 8.12, "CCSD(T)": 8.36}}, "in_r²SCAN": {"bader_charge_without_and_with_the_hole_e": [1.84, 0.92]}}, {"line": "F 1s", "atom": "F2", "which_is": "F bonded to C", "atoms_like_it_with_itself": 3, "bond_lengths_ang": {"C": [1.34]}, "binding_energy_eV": {"r²SCAN": 694.56, "HSE06": 694.57, "RPBE": 694.39, "PBEsol": 694.55}, "shifts": [{"from": "free HF's F bonded to H", "eV": {"r²SCAN": 0.25, "HSE06": 0.26, "RPBE": 0.08, "PBEsol": 0.24}, "initial-state_part_in_r²SCAN_eV": 1.29, "final-state_part_in_r²SCAN_eV": -1.04}], "that_shift_in_PySCF": {"eV": {"r²SCAN": 0.25, "CCSD(T)": 0.35}}, "in_r²SCAN": {"bader_charge_without_and_with_the_hole_e": [-0.66, 0.09]}}], "agreement_of_the_functionals": {"shifts_whose_sign_they_agree_on": 1, "shifts_whose_sign_they_disagree_on": 0, "other_shifts_within_0.1_eV_of_zero_in_one_or_more": 1, "their_mean_span": "0.35 eV, or 8% of the shifts' mean size"}, "structure": {"about": "In Å. The atoms with lines are numbered.", "atoms": ["C1 0.00 0.00 0.00", "F2 0.37 1.28 0.12", "H 0.78 -0.58 -0.48", "F -0.26 -0.48 1.22", "F -1.13 -0.05 -0.72"]}, "run_times": ["a molecule's ground state and core hole in PySCF, in r²SCAN, 2 runs (5 atoms): 28 to 35 s each on 16 vCPUs (AMD EPYC, Intel Xeon).", "a molecule's ground state and core hole in PySCF, in CCSD(T), 2 runs (5 atoms): 69 to 79 s each on 16 vCPUs (AMD EPYC)."]}